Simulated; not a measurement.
{"formula": "GeVMoO6", "space_group": "Pc", "property": "band gap and magnetic moments under pressure", "method": {"name": "r²SCAN+U (U = 1 eV on V and 2.7 eV on Mo), from cells of slightly less and more volume with the shape and atoms relaxed, at 0 K", "program": "dft", "known_error": "In our tests of r²SCAN on nine mostly stiff crystals without moments, the gap's dE/d ln V was on average 1.0 eV from the measured one and its dE/dP 7 meV per GPa, though a soft crystal's error per GPa can be many times that, and those tests say nothing of a magnet's slopes."}, "notes": ["The remaining notes are on the crystal's structure and ground state.", "The gap in r²SCAN+U may be too narrow, but a U on Mo or W can also open a gap in a crystal that is really a metal.", "r²SCAN+U can choose the wrong magnetic order, or give one to a crystal that really has none.", "A U can give moments to a compound with one d electron that really has none, as it does the metal SrVO₃, and VO₂, whose ions really pair.", "With a U, an order of the d orbitals can distort a crystal far more than it really does."], "caution": "Some of these results are doubtful; see the notes after them.", "values": {"gap_slope_with_pressure_meV_per_GPa": null, "gap_slope_with_log_volume_eV": null, "least_direct_gap_slope_with_log_volume_eV": 0.21, "log_moment_slope_with_log_volume": 0.44, "hydrostatic_bulk_modulus_GPa": 242}, "structure": {"cell": {"a": 4.525, "b": 4.526, "c": 10.027, "beta": 116.26}, "sites": [["Ge", "2a", 0, 0.2483, 0], ["V", "2a", 0.3226, 0.2549, 0.3331], ["Mo", "2a", 0.6647, 0.2516, 0.6645], ["O", "2a", 0.0475, 0.4571, 0.843], ["O", "2a", 0.2899, 0.0378, 0.4919], ["O", "2a", 0.3537, 0.4352, 0.1621], ["O", "2a", 0.6463, 0.0575, 0.8391], ["O", "2a", 0.7045, 0.4502, 0.4959], ["O", "2a", 0.9787, 0.0583, 0.1631]], "relaxed_in": "r²SCAN+U (U = 1 eV on V and 2.7 eV on Mo)", "starting_structure": "a calculated one from the Alexandria database"}, "ground_state": {"method": "r²SCAN+U", "program": "dft", "energy_above_hull_meV_per_atom": 16, "band_gap_eV": 0.82, "magnetic_order": "antiferromagnetic"}, "notes_on_the_results": {"notes": ["With 2% less and more volume (steps of 0.02 in ln V), and the shape and atoms relaxed, in the same magnetic order, the pressure changes by +5.12 and −4.55 GPa, which is a bulk modulus of 242 GPa. Each 1% of volume changes a by 0.38%, b by 0.39% and c by 0.25%, and the angles too.", "The r²SCAN+U gap changes by −51 meV when squeezed and by +62 meV when stretched. Those make no single slope. The squeezed side alone gives a dE/d ln V of 2.53 eV and the stretched side 3.09, and neither counts as a result.", "The least direct gap changes by −2 meV when squeezed and by +6 meV when stretched, so its dE/d ln V is 0.21 eV and its dE/dP is −0.9 meV per GPa. The two sides differ, so that slope is rough.", "The integral of the spin density's size, which is 0.37 μB per atom, changes by −0.87% when squeezed and by +0.88% when stretched, so d ln m/d ln V is 0.44.", "A slope of under 1 eV in the volume is within the method's error, so even its sign is unsure.", "The remaining notes are on the crystal's structure and ground state.", "The crystal's relaxation began in space group P4_2nm with 18 atoms in the primitive cell, and didn't keep that symmetry."]}, "run_times": {"this_property": ["r²SCAN+U relaxation in a fixed cell, 7 runs (18 atoms, 192 k-points, spin-polarised): from 44 s (1 step) to 2.7 min (7 steps) on 16 vCPUs (AMD EPYC), summing to 15 min.", "r²SCAN+U single point with band energies, 3 runs (18 atoms, 192 k-points, bands at 83 k-points, spin-polarised): 39 to 51 s each on 16 vCPUs (AMD EPYC), summing to 2.2 min.", "Together these used 4.5 vCPU-hours."]}}